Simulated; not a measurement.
{"fragment": "CC(CF3)O", "formula": "C3OF3", "face": "Rh(111)", "about": "Part of a network of reactions for the thermal atomic layer deposition of Rh on itself. The slab was cut from the crystal at rev-vdW-DF2's lattice (a = 3.811 Å), and is 6.6 Å thick, with its lowest 50% of atoms held. In rev-vdW-DF2's tests of this slab with Cl, CO and an adatom, a finer k-mesh than the energies' moved an energy of adsorption by up to 0.01 eV (0.6%), a wider cell (where the site was the same) by 0.04 eV (2.1%), and more held layers by 0.06 eV (3.0%), where the percentages are of those energies' mean size. The clean slab has no moment in rev-vdW-DF2, but r²SCAN+rVV10 has a magnetic state that is 3 meV an atom lower, which isn't used.", "method": "Plane-wave PAW DFT. rev-vdW-DF2 made the structures and vibrations, from starts that learned potentials proposed, and r²SCAN+rVV10, optB88-vdW and RPBE are single points on those structures. optB88-vdW is close kin to rev-vdW-DF2, so their agreement shows little, and RPBE has no dispersion, so it binds large fragments too weakly. A star marks what is adsorbed. Each fragment is alone in its cell on a clean face, where a film that grows is crowded and rough. Energies are electronic, with no zero-point energy unless they say so. The slab is Rh64, with its lowest 32 atoms held, in a cell of 1.01 nm² by 25 Å, with a dipole correction. Its k-mesh is 2×2 shifted for structures and 3×3 shifted for energies, which are extrapolated from a Gaussian smearing of 0.2 eV. Each energy had a search for lower electronic states. rev-vdW-DF2's also tested for a magnet, and the other methods have spin only where it found one. Free molecules and solids were relaxed in rev-vdW-DF2 too, in cells and meshes of their own, and each method has one cutoff for them and the slab. Atoms count as bonded within 1.22 times the sum of their covalent radii plus 0.1 Å, and hollows of different stacking aren't told apart. Wavenumbers are with the slab held still, so by the reduced mass the stretch of a bond to one of its atoms is too low, by up to about half where that atom is much the lighter.", "search": "The learned potential PET-MAD relaxed 112 starts, which were made by docking it at random sites. It then tried 96 changes to the lowest. Another learned potential relaxed 144 more starts. DFT relaxed 5 of the proposed structures.", "known_errors": ["Against 9 binding energies of H, O and small molecules on Ru, Rh and Ir, derived from measurements, the mean absolute error was 0.33 eV (29% of the mean size) in rev-vdW-DF2, 0.49 (43%) in r²SCAN+rVV10, 0.33 (29%) in optB88-vdW and 0.29 (25%) in RPBE. In rev-vdW-DF2, all of them were too strong. RPBE's error is mostly that of NH₃ and two alkanes, which it binds too weakly or not at all. In rev-vdW-DF2, 7 differences between them of over 0.2 eV (0.61 on average) were 25% off, and 100% had the right sign. So rev-vdW-DF2 missed our pass mark (0.2 eV and 25%, with differences under 50% off and 85% right in sign). Trends between faces are barely tested. No measured case had a halogen, a precursor or a large ligand, or was on Mo or a compound.", "A random 75 early fragments were searched again, about three times as hard and from another seed. In rev-vdW-DF2 that found a state over 0.1 eV lower (3% of a mean formation energy) in 6 of them, by at most 0.8 eV. The larger ones among them had had about 50 to 65 starts on PET-MAD, where later ones have 112."], "first_starts_that_became_something_else_on_PET-MAD": {"cyclo[C(CF3)CO]*": 2}, "formation_energy_eV": {"reaction": "3 CH4(g) + H2O(g) + 3 HF(g) → CC(CF3)O* + 8.5 H2(g)", "rev-vdW-DF2": 5.12, "r²SCAN+rVV10": 5.33, "optB88-vdW": 5.03, "RPBE": 6.85, "range": "1.82 eV, 33% of their mean size (0.30 eV without RPBE)", "signs": "agree"}, "in_rev-vdW-DF2": {"bonded": "C to 3 Rh; C to 1 Rh; O to 1 Rh", "bonds_to_the_slab_Å": {"C1–Rh(s)": [1.95, 1.99, 2.02], "C2–Rh(s)": [2.2], "O3–Rh(s)": [2.09]}, "own_bonds_Å": {"C1–C2": 1.46, "C2–O3": 1.32, "C2–C4": 1.53, "C4–F5": 1.35, "C4–F6": 1.35, "C4–F7": 1.35}, "bader_charge_e": -0.76, "bader_charges_e": {"C1": -0.34, "C2": 0.66, "O3": -0.97, "C4": 1.77, "F5": -0.63, "F6": -0.64, "F7": -0.61}, "work_function_eV": {"clean": 5.43, "with_it": 5.89}, "d_band_centre_of_the_bonded_atoms_when_clean_eV": -1.77, "largest_move_of_a_slab_atom_Å": 0.15, "wavenumbers_cm-1": "40 48 61 144 173 212 259 363 442 456 495 532 614 626 665 780 1076 1082 1103 1184 1248", "poses_and_their_eV_above_it_on_the_structures_mesh": [["C to 3 Rh; C to 1 Rh; O to 1 Rh", 0.0], ["C to 3 Rh; C to 1 Rh; O to 1 Rh", 0.05], ["C to 3 Rh", 0.12]], "structure_Å": "C1 0.00 0.00 1.22; C2 0.49 1.09 2.05; O3 1.77 1.40 2.08; C4 -0.32 1.65 3.22; F5 -0.23 2.99 3.30; F6 -1.63 1.32 3.13; F7 0.14 1.14 4.39; Rh(s) -1.49 -0.78 0.15; Rh(s) 1.27 -0.86 0.01; Rh(s) -0.17 1.62 0.01; Rh(s) 2.54 1.55 0.15"}, "run_times": ["a search for a fragment's poses with the learned potential PET-MAD (71 atoms): 386 s on 16 vCPUs (AMD EPYC).", "relaxations with a learned potential, and not DFT (71 atoms): 30 s on one shared H100.", "rev-vdW-DF2 relaxation of a slab, 6 runs (64 to 71 atoms): 27 to 196 s each on 16 vCPUs (AMD EPYC).", "rev-vdW-DF2 single point on a slab, with a search for lower electronic states, 3 runs (64 to 71 atoms): 18 to 319 s each on 16 vCPUs (AMD EPYC).", "r²SCAN+rVV10 single point on a slab, with a search for lower electronic states, 2 runs (64 to 71 atoms): 101 to 185 s each on 16 vCPUs (AMD EPYC).", "optB88-vdW single point on a slab, with a search for lower electronic states, 2 runs (64 to 71 atoms): 40 to 83 s each on 16 vCPUs (AMD EPYC).", "RPBE single point on a slab, with a search for lower electronic states, 2 runs (64 to 71 atoms): 29 to 54 s each on 16 vCPUs (AMD EPYC).", "rev-vdW-DF2 force constants of an adsorbate by finite differences in the DFT code, 2 runs (71 atoms): 263 to 324 s each on 16 vCPUs (AMD EPYC)."]}